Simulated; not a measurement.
{"formula": "LaYCu4Sn4", "space_group": "P4mm", "property": "orbital make-up of the electronic states", "method": {"name": "r²SCAN, with Löwdin's projections of the states", "program": "our DFT code", "known_error": "In our tests on 61 crystals, our DFT code and VASP agreed within 0.05 eV on a centre and 1 point on a share nine times in ten, but another choice of orbitals often changes a share by 10 to 60% of itself, and typically moves a centre by 0.1 eV, or by 0.3 for an early metal's d and 0.7 for a metal's p."}, "notes": ["Our DFT code projects the states on free atoms' orbitals, made orthogonal by Löwdin's method, and our own script averages over energy, so counts and shares are approximate.", "A shell's centre is the mean energy of the middle 80% of its filled states, over all its element's atoms, and its marks are the means around their 10% and 90% points. Its count includes its share of the bonds, so a formally empty shell has one too.", "Energies are from the Fermi level, and states are counted down to −12 eV, or −17 for La 5d, Y 4d, Sn 5s and Sn 5p. A shell may have gaps between its marks, so its centre is a mean and needn't be a level. Weight in a distant band can pull a mark far out, and the centre too.", "Densities of states are of both spins, and are converged to about 5%, except beside narrow peaks and in dips. Those at the Fermi level are averaged over about 0.1 eV, so beside a steep edge they take in its tail.", "The rest of the states lies in shells that aren't named, such as most elements' outer s, or in no orbital, as between the atoms. Most metals' empty p shells aren't projected on, so their neighbours' counts and shares take in part of that weight.", "The d shells of La and Y are wide enough to take in part of the neighbours' states, so their weight in the filled states and at the Fermi level can be too high.", "The f shell of La is empty in the free atom, so its count is mixed in from other states, and its weight in the filled states and at the Fermi level depends much on the projection.", "These states are calculated without spin–orbit coupling, which would split Sn 5p.", "The remaining notes are on the crystal's structure and ground state.", "r²SCAN puts grey tin, the reference for Sn, about 0.1 eV per atom too far below white tin, the metal (against the real difference in Mehl et al., arXiv:2010.07168). So a metal's formation energy can be about 0.1 eV too high for each Sn atom, as our fit to measured intermetallics also finds, with a wide scatter. That changes its energy above the hull only where elemental Sn is a competing phase."], "structure": {"cell": {"a": 4.434, "c": 10.614}, "sites": [["La", "1a", 0, 0, 0], ["Y", "1b", 0.5, 0.5, 0.4739], ["Cu", "1a", 0, 0, 0.6073], ["Cu", "1b", 0.5, 0.5, 0.8797], ["Cu", "2c", 0.5, 0, 0.2474], ["Sn", "1a", 0, 0, 0.3728], ["Sn", "1b", 0.5, 0.5, 0.1193], ["Sn", "2c", 0.5, 0, 0.7387]], "relaxed_in": "r²SCAN", "starting_structure": "a guess, made by putting other elements into another crystal's structure, and relaxing or resizing it with learned potentials"}, "values": {"filled_shells": {"La 5d": {"electrons_per_atom": 2.3, "centre_eV": -2.35, "lower_mark_eV": -7.0, "upper_mark_eV": -0.4}, "La 4f": {"electrons_per_atom": 0.2, "centre_eV": -1.58, "lower_mark_eV": -4.6, "upper_mark_eV": -0.2}, "Y 4d": {"electrons_per_atom": 2.1, "centre_eV": -2.23, "lower_mark_eV": -6.8, "upper_mark_eV": -0.3}, "Cu 3d": {"electrons_per_atom": 9.7, "centre_eV": -3.41, "lower_mark_eV": -4.2, "upper_mark_eV": -2.5}, "Sn 5s": {"electrons_per_atom": 1.4, "centre_eV": -7.75, "lower_mark_eV": -10.0, "upper_mark_eV": -2.6}, "Sn 5p": {"electrons_per_atom": 3.1, "centre_eV": -3.07, "lower_mark_eV": -6.2, "upper_mark_eV": -0.7}}, "states_at_the_fermi_level_per_eV_per_atom": 0.32, "mean_states_per_eV_per_atom_in_ranges_from_the_fermi_level": {"−1.5 to 0 eV": 0.47, "−0.3 to 0 eV": 0.4, "0 to 0.3 eV": 0.3, "0 to 1.5 eV": 0.31}, "shares_at_the_fermi_level_percent": {"Sn 5p": 40, "Y 4d": 15, "La 5d": 15, "Cu 3d": 12, "Sn 5s": 6, "La 4f": 3, "the rest": 8}, "states_at_the_fermi_level_per_eV_per_atom_of_its_element": {"La 5d": 0.48, "La 4f": 0.099, "Y 4d": 0.49, "Cu 3d": 0.096, "Sn 5s": 0.046, "Sn 5p": 0.32}}, "ground_state": {"method": "r²SCAN", "program": "our DFT code", "energy_above_hull_meV_per_atom": 25, "magnetic_order": "none"}, "notes_on_the_results": {"notes": ["Within 1.5 eV of the Fermi level the density of states, per eV and atom and averaged over about 0.1 eV, is highest (0.64) at the lower end of that range. Within 1.5 eV of the Fermi level it is lowest (0.15) at +0.70 eV."]}, "run_times": {"this_property": ["Our DFT code, r²SCAN single point with density of states (10 atoms, 256 k-points, 1,575-point k-mesh for the density of states): 41 s on 16 vCPUs (AMD EPYC)."]}}